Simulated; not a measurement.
{"formula": "LiNbO2", "space_group": "R3m", "property": "surface energy and band edges", "of": {"face": "(0 1 -1 11)", "terminations": ["O, with Nb at 0.31 Å beneath it as cut", "O, with Li at 0.60 Å beneath it as cut"]}, "method": {"name": "r²SCAN on a slab, with HSE06 for the band edges that are marked so", "program": "dft", "known_error": "In our tests on ten faces, ionisation energies were on average 0.4 eV off in HSE06 and 0.8 in r²SCAN, and up to 1.1 and 1.7 too low (MgO), and seven faces' affinities 0.3 and 0.4 eV off on average, and up to 0.9 and 1.2; the surface energy is untested."}, "notes": ["The band edges given are the crystal's own.", "The surface stress is rough: in our test on one face of a metal, it went from 0.8 to 1.9 N/m with the mesh and the thickness.", "The cut breaks 26.0 Li–O (2.08 to 2.18 Å), 9.8 Nb–O (2.13 to 2.14 Å) and 6.5 Nb–Nb (2.90 Å) bonds per nm², for the two new faces together.", "The slab's two sides differ, so its energy and stress are their means, and any pair of numbers is in the order of the terminations.", "The slab is bare and stoichiometric. A learned potential (PET-OMat) chose its cut and starting positions, from which r²SCAN relaxed it, with its middle held. A reconstruction may have been missed.", "The remaining notes are on the crystal's structure and ground state.", "The gap in r²SCAN is typically 20 to 30% too narrow, by our tests."], "caution": "Some of these results are doubtful; see the notes after them.", "values": {"mean_surface_energy_J_per_m2": 1.85, "ionisation_energy_eV": [3.27, 3.31], "electron_affinity_eV": [1.39, 1.43], "ionisation_energy_hse06_eV": [3.53, 3.64], "electron_affinity_hse06_eV": [1.08, 1.19], "work_function_eV": [2.83, 2.87], "mean_tensile_surface_stress_averaged_over_directions_N_per_m": 0.2, "outer_atoms_move_out_from_slab_middle_A": [{"O": -0.07}, {"O": -0.07}]}, "structure": {"cell": {"a": 2.896, "c": 15.904}, "sites": [["Li", "3a", 0, 0, 0], ["Nb", "3a", 0, 0, 0.1717], ["O", "3a", 0, 0, 0.4216], ["O", "3a", 0, 0, 0.5889]], "relaxed_in": "r²SCAN", "starting_structure": "a calculated one from the Alexandria database", "slab": {"atoms": 52, "thickness_A": 16.3, "surface_cell": {"a": 2.9, "b": 10.71, "gamma": 82.2}}}, "ground_state": {"method": "r²SCAN", "program": "dft", "energy_above_hull_meV_per_atom": 26, "magnetic_order": "none"}, "notes_on_the_results": {"notes": ["Those differ slightly, which adds to the error of any difference between the runs, and can by itself fail a check.", "Relaxing forms new Li–O bonds of 1.90 Å in place of severed ones.", "It moves Li atoms by up to 1.9 Å, so the values are of a face that has rearranged, and may no longer end as it was cut.", "The slab has no gap, because its faces have states of their own or charge passes between them. Moments or a larger reconstruction could open a gap and lower the energy.", "HSE06 was run on a mesh that is coarse for a slab with no gap, so its band edges are less sure.", "The remaining notes are on the crystal's structure and ground state.", "The crystal lies 26 meV per atom above another structure of this formula, a measured one (COD 1008671) in space group P6_3/mmc."]}, "run_times": {"this_property": ["The learned potential PET-OMat, first guess at the structure, which DFT may not use (4 atoms): 9 s on 4 vCPUs (AMD EPYC).", "The learned potential PET-OMat, screening and relaxations of candidate slabs, 4 runs (at most 128 atoms): from 46 s (1 face) to 3.5 min (12 faces) on 16 vCPUs (AMD EPYC), summing to 6.9 min.", "r²SCAN single point, 2 runs (28 k-points, cell with vacuum): 37 s (24 atoms) and 59 s (32 atoms) on 4 vCPUs (AMD EPYC).", "r²SCAN single point, 5 runs (cell with vacuum): from 41 s (36 atoms, 28 k-points) to 3.1 min (36 atoms, 190 k-points) on 16 vCPUs (AMD EPYC), summing to 7.0 min.", "r²SCAN single point, 8 runs: from 7 s (4 atoms, 280 k-points) to 60 s (4 atoms, 5,320 k-points) on 4 vCPUs (AMD EPYC), summing to 3.4 min.", "r²SCAN single point, 10 runs: from 17 s (40 atoms, 28 k-points, cell with vacuum) to 2.5 min (52 atoms, 114 k-points, cell with vacuum) on 16 vCPUs (AMD EPYC), summing to 11 min.", "r²SCAN relaxation in a fixed cell, 3 runs (cell with vacuum): from 70 s (24 atoms, 24 k-points, 5 steps) to 3.5 min (32 atoms, 104 k-points, 5 steps) on 16 vCPUs (AMD EPYC), summing to 6.0 min.", "r²SCAN single point with band energies (32 atoms, 209 k-points, bands at 43 k-points, cell with vacuum): 2.3 min on 16 vCPUs (AMD EPYC).", "HSE06 single point with band energies (4 atoms, 256 k-points, bands at 2 k-points): 10 s on 16 vCPUs (AMD EPYC).", "r²SCAN single point with band energies, 2 runs (4 atoms, bands at 1 k-point): 4 s (196 k-points) and 5 s (256 k-points) on 4 vCPUs (AMD EPYC).", "r²SCAN single point with band energies (36 atoms, 190 k-points, bands at 59 k-points, cell with vacuum): 2.3 min on 16 vCPUs (AMD EPYC).", "HSE06 single point, 2 runs (24 atoms, 28 k-points, cell with vacuum): 3.1 to 6.5 min each on 16 vCPUs (AMD EPYC).", "r²SCAN relaxation in a fixed cell, 6 runs (cell with vacuum): from 17 s (24 atoms, 18 k-points, 6 steps) to 89 s (52 atoms, 52 k-points, 7 steps) on 16 vCPUs (AMD EPYC), summing to 4.6 min.", "HSE06 single point (36 atoms, 14 k-points, cell with vacuum): 90 s on 16 vCPUs (AMD EPYC).", "Together these used 14 vCPU-hours.", "These runs were for 4 cuts of its faces together."]}}